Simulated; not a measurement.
{"material": "GaN with Lu on 16.7% of the cation sites, as a (0001) film at +3% biaxial strain", "wanted": "its permittivity, stiffness and piezoelectric constants", "series": ["GaN with 8 X on cation sites, in a cell of 48 formula units, as a film at +3% strain: the element X changes", "GaN with n Lu on cation sites, in a cell of 48 formula units, as a film at +3% strain: the number n changes", "GaN with 8 Lu on cation sites, in a cell of 48 formula units, as a film: the strain changes"], "method": "Plane-wave PAW DFT in our DFT code, at 0 K, in a neutral periodic cell of 48 formula units, Ga40Lu8N48, with a smooth cutoff centred at 570 eV (510 in HSE06). Structures were searched with the learned potential PET-MAD, and relaxed on the forces of r²SCAN+rVV10. The cations are in one fixed quasi-random arrangement. The film is a bulk cell with no surfaces, whose plane is held at this strain from the same composition's stress-free wurtzite phase (positive is tensile). Its height is free. Values in r²SCAN, PBEsol and LDA are each relaxed again in that functional, on its own lattice. Gaps are between the last filled and the first empty level on four k-points that include Γ, after a search for lower electronic states, and HSE06's are on the r²SCAN+rVV10 structures. Optical permittivities and Born charges are by perturbation theory, on k-points that our DFT code refines. The ions' harmonic response, the stiffness and the Berry phases are by finite differences on a shifted 2×2×2 k-mesh.", "definitions": "Permittivities are relative and at fixed strain, stiffnesses are at fixed field, and piezoelectric constants are the proper ones. All are those of one domain, with no part from moving walls, hopping defects or a change of phase. Axis 3 is c, from a cation to the anion that it bonds along c, and the tensors are averaged about it. d33f = e33/C33 and e31f = e31 − e33·C13/C33 are a clamped film's, kt² = e33²/(e33² + ε₀·ε33·C33), and the sound speed is the longitudinal one at open circuit. Stiffnesses are the slopes of the stress in the strained state, and C13 is that of σ3. The effective polar frequency is that at which one vibration with all the Born charges' strength would give the ions' part of the permittivity. The shifts are means along axis 3, for a field or a strain along it, and linearity is tested only there. Coordinations are Hoppe's effective ones.", "known_errors": ["Mean errors of r²SCAN+rVV10 against measurements at room temperature, with marks that were set beforehand: undoped wurtzites' stiffness, 5% on 15 values (mark 10%); undoped wurtzites' piezoelectric constants, 17% on 6 values (mark 20%); undoped wurtzites' static permittivity, 8% on 5 values (mark 15%); d33 in wurtzite alloys other than AlScN, 57% on 4 values (mark 30%), which misses; their gain in d33, 37% on 6 changes with doping (mark 50%); wurtzites' optical permittivity, 12% on 11 values (mark 10%) and 37% on 5 changes with doping (mark 50%), which misses.", "For GaN alone, the sizes were off by these amounts: static permittivity +0 to +1% (2 values); stiffness −2 to +5% (5 values); optical permittivity +1% (1 value).", "Most alloys' measured values are films' or resonators', and laboratories differ by up to about half, so that error may not all be the method's. Strained films, GaN's piezoelectric constants and hosts other than AlN, GaN and ZnO weren't checked against measurements.", "Against denser k-meshes, in three alloys, the semilocal permittivities, stiffnesses and e33 moved by 0.2% at most, and the shears' e by under 2%.", "In 8 polar cells VASP, along our DFT code's patterns of shifts, differed on average by 12.6% in the ions' part of ε33, 1.2% in e33 and 0.3% in C33.", "In 12 nitride alloys, the standard deviation between two or three quasi-random arrangements was 0 to 8% in e33, 1 to 12% in d33f and 0 to 5% in ε33."], "phases": {"wurtzite": {"static_permittivity_33": {"r²SCAN+rVV10": 12.92, "r²SCAN": 12.95, "PBEsol": 13.75, "LDA": 13.26}, "static_permittivity_11": {"r²SCAN+rVV10": 11.0, "r²SCAN": 11.11, "PBEsol": 11.63, "LDA": 11.18}, "optical_permittivity_33": {"r²SCAN+rVV10": 5.87, "r²SCAN": 5.86, "PBEsol": 6.47, "LDA": 6.26}, "optical_permittivity_11": {"r²SCAN+rVV10": 5.86, "r²SCAN": 5.85, "PBEsol": 6.38, "LDA": 6.21}, "e33_C_per_m2": {"r²SCAN+rVV10": 1.92, "r²SCAN": 1.84, "PBEsol": 1.91, "LDA": 2.0}, "e31_C_per_m2": {"r²SCAN+rVV10": -0.33, "r²SCAN": -0.29, "PBEsol": -0.32, "LDA": -0.36}, "e15_C_per_m2": {"r²SCAN+rVV10": -0.13, "r²SCAN": -0.1, "PBEsol": -0.13, "LDA": -0.15}, "d33f_pm_per_V": {"r²SCAN+rVV10": 7.8, "r²SCAN": 7.51, "PBEsol": 8.29, "LDA": 8.12}, "e31f_C_per_m2": {"r²SCAN+rVV10": -1.13, "r²SCAN": -1.03, "PBEsol": -1.12, "LDA": -1.22}, "thickness_coupling_kt2_percent": {"r²SCAN+rVV10": 11.6, "r²SCAN": 10.8, "PBEsol": 11.5, "LDA": 12.1}, "C33_GPa": {"r²SCAN+rVV10": 246, "r²SCAN": 245, "PBEsol": 231, "LDA": 246}, "C11_GPa": {"r²SCAN+rVV10": 265, "r²SCAN": 262, "PBEsol": 251, "LDA": 269}, "C12_GPa": {"r²SCAN+rVV10": 104, "r²SCAN": 99, "PBEsol": 97, "LDA": 106}, "C13_GPa": {"r²SCAN+rVV10": 102, "r²SCAN": 99, "PBEsol": 97, "LDA": 105}, "C44_GPa": {"r²SCAN+rVV10": 90, "r²SCAN": 90, "PBEsol": 85, "LDA": 89}, "sound_speed_along_c_km_per_s": {"r²SCAN+rVV10": 6.43, "r²SCAN": 6.41, "PBEsol": 6.24, "LDA": 6.37}, "gap_eV": {"r²SCAN+rVV10": 1.94, "r²SCAN": 1.94, "PBEsol": 1.52, "LDA": 1.73, "HSE06": 2.78}, "lattice_constants_A": {"r²SCAN+rVV10": [3.363, 5.106], "r²SCAN": [3.371, 5.122], "PBEsol": [3.367, 5.113], "LDA": [3.335, 5.065]}, "what_explains_them_in_r²SCAN+rVV10": {"c_over_a": 1.518, "mean_u": 0.3919, "least_and_most_buckling_of_a_column_A": [0.29, 0.62], "volume_per_cation_site_A3": 25.01, "density_g_per_cm3": 6.725, "by_element": {"Ga": {"coordination": 4.0, "bond_A": 1.982, "bader_charge_e": 1.63, "born_charge_11_33_e": [2.72, 2.8], "shift_against_N_pm_per_MV_per_cm": 0.29, "shift_against_N_pm_per_percent_of_strain": 1.06}, "Lu": {"coordination": 4.0, "bond_A": 2.19, "bader_charge_e": 1.98, "born_charge_11_33_e": [2.8, 3.4], "shift_against_N_pm_per_MV_per_cm": 0.53, "shift_against_N_pm_per_percent_of_strain": 2.82}, "N": {"coordination": 3.8, "bond_A": 2.002, "bader_charge_e": -1.69, "born_charge_11_33_e": [-2.73, -2.9]}}, "mean_stress_in_the_plane_GPa": 9.5, "effective_polar_frequency_11_33_per_cm": [491, 444], "ions'_part_of_the_permittivity_33": {"linear": 7.05, "between fields of ±1 MV/cm": 7.05}, "with_the_ions_clamped": {"e33_C_per_m2": -0.69, "C33_GPa": 368}, "ions'_part_of_e33_C_per_m2": {"linear": 2.61, "between strains of ±0.5%": 2.61}}}}, "changes": {"from": "GaN with Lu on 16.7% of the cation sites, as a (0001) film at 0% biaxial strain", "the wurtzite phase's static permittivity along c": {"r²SCAN+rVV10": 1.24, "r²SCAN": 1.19, "PBEsol": 1.41, "LDA": 1.38, "methods_agree_on_the_sign": "yes"}, "the wurtzite phase's e33, in C/m²": {"r²SCAN+rVV10": 0.66, "r²SCAN": 0.65, "PBEsol": 0.7, "LDA": 0.72, "methods_agree_on_the_sign": "yes"}, "the wurtzite phase's d33 with its plane clamped, in pm/V": {"r²SCAN+rVV10": 3.55, "r²SCAN": 3.48, "PBEsol": 3.97, "LDA": 3.83, "methods_agree_on_the_sign": "yes"}, "the wurtzite phase's thickness coupling kt², in %": {"r²SCAN+rVV10": 6.7, "r²SCAN": 6.4, "PBEsol": 6.9, "LDA": 7.1, "methods_agree_on_the_sign": "yes"}, "the wurtzite phase's C33, in GPa": {"r²SCAN+rVV10": -50, "r²SCAN": -49, "PBEsol": -49, "LDA": -52, "methods_agree_on_the_sign": "yes"}}, "r²SCAN+rVV10_structure_of_the_wurtzite_phase": {"cell_A": [[10.089, 0.0, 0.0], [0.0, 11.65, 0.0], [0.0, 0.0, 10.212]], "fractional_positions": {"Ga": "0.0025 0.0008 0.0012; 0.1638 0.2473 0.9997; 0.9985 0.1626 0.2517; 0.1602 0.4089 0.2501; 0.9937 0.0002 0.5021; 0.1584 0.2499 0.5024; 0.9980 0.1670 0.7508; 0.1629 0.4120 0.7522; 0.0080 0.5039 0.9991; 0.1579 0.7557 0.0015; 0.0034 0.6731 0.2530; 0.1559 0.9216 0.2503; 0.9944 0.4982 0.5052; 0.1564 0.7557 0.5026; 0.9968 0.6679 0.7496; 0.1601 0.9217 0.7528; 0.3282 0.9996 0.0056; 0.4993 0.2512 0.0040; 0.3298 0.1730 0.2486; 0.5048 0.4032 0.2555; 0.5051 0.2433 0.4995; 0.3306 0.1600 0.7533; 0.3311 0.4903 0.0121; 0.4975 0.7538 0.9993; 0.5065 0.9243 0.2530; 0.5092 0.7534 0.5051; 0.4973 0.9185 0.7494; 0.8345 0.2493 0.9989; 0.6698 0.1602 0.2538; 0.6743 0.9978 0.5059; 0.8339 0.2501 0.5039; 0.6692 0.1667 0.7485; 0.8393 0.4194 0.7564; 0.6616 0.4980 0.9993; 0.8445 0.7508 0.0008; 0.8379 0.9199 0.2533; 0.6774 0.5007 0.5073; 0.8346 0.7497 0.5038; 0.6760 0.6721 0.7548; 0.8417 0.9144 0.7498", "Lu": "0.3314 0.0017 0.4855; 0.5029 0.4092 0.7399; 0.3279 0.6727 0.2336; 0.3279 0.4952 0.4788; 0.3287 0.6697 0.7488; 0.6681 0.0003 0.9863; 0.8388 0.4135 0.2395; 0.6691 0.6712 0.2413", "N": "0.9981 0.0039 0.1923; 0.1604 0.2468 0.1909; 0.9963 0.1639 0.4447; 0.1408 0.4066 0.4395; 0.9981 0.0045 0.6935; 0.1641 0.2463 0.6956; 0.9988 0.1657 0.9421; 0.1668 0.4128 0.9457; 0.0189 0.5129 0.1883; 0.1501 0.7656 0.1899; 0.9978 0.6639 0.4457; 0.1458 0.9137 0.4399; 0.0016 0.5003 0.6982; 0.1480 0.7614 0.6937; 0.0027 0.6655 0.9404; 0.1655 0.9197 0.9456; 0.3306 0.0043 0.2043; 0.5027 0.2417 0.1958; 0.3301 0.1866 0.4386; 0.5213 0.4075 0.4530; 0.3280 0.9970 0.6985; 0.4985 0.2267 0.6890; 0.3323 0.1657 0.9471; 0.4946 0.4157 0.9525; 0.3339 0.4794 0.2117; 0.5003 0.7712 0.1872; 0.3322 0.6844 0.4551; 0.5191 0.9134 0.4446; 0.3187 0.4919 0.6903; 0.5164 0.7569 0.6968; 0.3287 0.6616 0.9707; 0.4816 0.9121 0.9397; 0.6710 0.9999 0.1990; 0.8336 0.2326 0.1896; 0.6714 0.1621 0.4468; 0.8339 0.4152 0.4524; 0.6720 0.9989 0.7041; 0.8337 0.2526 0.6963; 0.6661 0.1841 0.9384; 0.8375 0.4189 0.9531; 0.6517 0.4914 0.1884; 0.8502 0.7601 0.1908; 0.6702 0.6647 0.4537; 0.8341 0.9148 0.4467; 0.6842 0.5094 0.7001; 0.8368 0.7520 0.6950; 0.6690 0.6688 0.9516; 0.8518 0.9092 0.9394"}}, "run_times": ["one phase's search with PET-MAD, and its r²SCAN+rVV10 relaxations in our DFT code (96 atoms): 163 s on 4 vCPUs (AMD EPYC).", "one phase's search with PET-MAD, and its r²SCAN+rVV10 relaxations in our DFT code (96 atoms): 118 s on 8 vCPUs (AMD EPYC).", "one phase's r²SCAN+rVV10 relaxations in our DFT code as a clamped film, with starts and steps from PET-MAD (96 atoms): 209 s on 8 vCPUs (Intel Xeon).", "r²SCAN+rVV10 relaxations and responses to fields and strains, for 1 phase, in our DFT code (96 atoms): 5,826 s on 16 vCPUs (Intel Xeon).", "the phases relaxed again in r²SCAN, in our DFT code, with steps from PET-MAD (96 atoms): 126 s on 8 vCPUs (Intel Xeon).", "r²SCAN relaxations and responses to fields and strains, for 1 phase, in our DFT code (96 atoms): 3,176 s on 16 vCPUs (AMD EPYC).", "the phases relaxed again in PBEsol, in our DFT code, with steps from PET-MAD (96 atoms): 57 s on 8 vCPUs (AMD EPYC).", "PBEsol relaxations and responses to fields and strains, for 1 phase, in our DFT code (96 atoms): 10,169 s on 16 vCPUs (Intel Xeon).", "the phases relaxed again in LDA, in our DFT code, with steps from PET-MAD (96 atoms): 213 s on 8 vCPUs (Intel Xeon).", "LDA relaxations and responses to fields and strains, for 1 phase, in our DFT code (96 atoms): 3,769 s on 16 vCPUs (Intel Xeon).", "HSE06 single points in our DFT code, with a search for lower electronic states (96 atoms): 538 s on 16 vCPUs (Intel Xeon)."]}